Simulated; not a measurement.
{"formula": "BiCu2Se3", "space_group": "Cc", "property": "band gap", "method": {"name": "HSE06, without phonons or spin–orbit coupling", "program": "dft", "known_error": "In our tests HSE06 closed several narrow gaps, of up to 0.3 eV, and an optical one of 0.75 eV. A zero can also be false where the real crystal has a lower symmetry."}, "notes": ["The calculation keeps the crystal's symmetry, so it could miss a gap that needs orbitals or charges to order, or atoms to pair."], "values": {"band_gap_eV": 0.0, "band_gap_with_spin_orbit_eV": null}, "structure": {"cell": {"a": 6.571, "b": 13.74, "c": 6.523, "beta": 106.7}, "sites": [["Bi", "4a", 0, 0.0976, 0], ["Cu", "4a", 0.0209, 0.4274, 0.9585], ["Cu", "4a", 0.026, 0.2648, 0.4609], ["Se", "4a", 0.3898, 0.2155, 0.5857], ["Se", "4a", 0.3935, 0.3849, 0.0667], ["Se", "4a", 0.4342, 0.081, 0.0804]], "relaxed_in": "r²SCAN+rVV10", "starting_structure": "a calculated one from the Alexandria database"}, "ground_state": {"method": "r²SCAN+rVV10", "program": "dft", "energy_above_hull_meV_per_atom": 76, "band_gap_eV": 0.0, "band_gap_with_spin_orbit_eV": 0.0, "magnetic_order": "none"}, "notes_on_the_results": {"notes": ["HSE06 with spin–orbit coupling wasn't run, since so plain a metal would have no gap with it either."]}, "run_times": {"this_property": ["HSE06 single point with band energies (12 atoms, 60 k-points, bands at 8 k-points): 2.6 min on 16 vCPUs (Intel Xeon).", "HSE06 single point (12 atoms, 60 k-points): 61 s on 16 vCPUs (Intel Xeon).", "Together these used 58 vCPU-minutes."]}}